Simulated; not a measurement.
{"formula": "Li6FeBr6Cl2", "space_group": "I4/mmm", "property": "effective masses", "method": {"name": "r²SCAN+U without spin–orbit coupling or phonons, as the bare bands' conductivity masses, averaged over each edge's carriers at 300 K", "program": "The DFT code and BoltzTraP2 26.3.1"}, "notes": ["A carrier's mass is the harmonic mean over directions.", "The distance to the next band is the least at one k-point, among the states within 0.1 eV of the edge.", "The masses are averaged over magnetic domains.", "The moments are held in their order, which a real crystal may have lost at 300 K. Another order, even of nearly the same energy, can halve or double a heavy mass.", "Values are capped at 50 mₑ. A heavier mass is only rough, and the interpolation's noise can make it far too light.", "These masses can depend strongly on the U, and with the same U two codes differed by a quarter in one of our tests. Real carriers in such a crystal may hop as small polarons, which are left out.", "The remaining notes are on the crystal's structure and ground state.", "In our tests on five chlorides and bromides, the gap in r²SCAN with a U was up to 1.5 eV too narrow.", "r²SCAN+U can choose the wrong magnetic order, or give one to a crystal that really has none.", "With a U, an order of the d orbitals can distort a crystal far more than it really does."], "caution": "Some of these results are doubtful; see the notes after them.", "structure": {"cell": {"a": 7.61, "c": 10.809}, "sites": [["Li", "4c", 0, 0.5, 0], ["Li", "8f", 0.25, 0.25, 0.25], ["Fe", "2a", 0, 0, 0], ["Br", "4e", 0, 0, 0.2456], ["Br", "8h", 0.2445, 0.2445, 0], ["Cl", "4d", 0, 0.5, 0.25]], "relaxed_in": "r²SCAN+U (U = 2.5 eV on Fe)", "starting_structure": "a calculated one, made by putting other elements into a structure from the Materials Project or the Crystallography Open Database and relaxing it with the learned potential PET-OMat"}, "values": {"electron_mass_mₑ": "over 50", "electron_masses_by_direction_mₑ": {"in the ab plane": "over 50", "along c": "over 50"}, "electron_density_of_states_mass_mₑ": 15, "effective_density_of_conduction_states_at_300_K_per_cm3": 1.5e+21, "distance_to_the_next_conduction_band_of_its_spin_eV": 0.2, "hole_mass_mₑ": 45, "hole_masses_by_direction_mₑ": {"in the ab plane": "over 50", "along c": 32}, "hole_density_of_states_mass_mₑ": 15, "effective_density_of_valence_states_at_300_K_per_cm3": 1.5e+21, "distance_to_the_next_valence_band_of_its_spin_eV": 0.0}, "ground_state": {"method": "r²SCAN+U", "program": "dft", "energy_above_hull_meV_per_atom": 15, "magnetic_order": "antiferromagnetic"}, "notes_on_the_results": {"notes": ["Electrons: 130 mₑ in the ab plane and 72 along c, with a harmonic mean of 100. Their density-of-states mass, with all bands and valleys, is 15.2 mₑ. At the edge's own wavevector, the next band of its spin lies 0.30 eV higher. Among the states within 0.1 eV of the edge, that vertical distance falls to about 0.20 eV.", "Holes: 57 mₑ in the ab plane and 31.6 along c, with a harmonic mean of 44.8. Their density-of-states mass, with all bands and valleys, is 15.3 mₑ. At the edge's own wavevector, the next band of its spin lies 0.28 eV lower. Among the states within 0.1 eV of the edge, that vertical distance falls to zero.", "The magnetic cell is twice as large as the crystal's primitive cell. That folds the bands, so the next band can be the same one, brought from another wavevector.", "The remaining notes are on the crystal's structure and ground state.", "The crystal's structure is within 0.1 Å of space group Fm-3m.", "The crystal's relaxation began in space group Fm-3m with 15 atoms in the primitive cell, and didn't keep that symmetry."], "on_the_method": {"known_error": "We have no test on magnets or on bands as narrow as its electrons' and holes', whose masses depend strongly on the functional and the U, and whose real carriers often hop as small polarons."}}, "run_times": {"this_property": ["r²SCAN+U single point with band energies, 5 runs (30 atoms, 64 k-points, spin-polarised): from 49 s (bands at 33 k-points) to 3.7 min (bands at 320 k-points) on 16 vCPUs (Intel Xeon), summing to 11 min.", "BoltzTraP2, band interpolation and Boltzmann transport (30 atoms, 10 bands, 406 irreducible k-points): 6 s on 4 vCPUs (AMD EPYC).", "Together these used 2.9 vCPU-hours."]}}